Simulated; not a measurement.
{"formula": "ScFe3", "space_group": "R-3m", "property": "magnetic moments under pressure", "method": {"name": "r²SCAN, from cells of slightly less and more volume with the shape and atoms relaxed, at 0 K", "program": "dft", "known_error": "In our tests of r²SCAN on three strongly magnetic metals, the net moment's fall with pressure was within 12% of the measured one in two of them, but three times too small in YFe₂, and in 29 crystals whose d ln m/d ln V was 1 or more, another meta-GGA found no magnetic order in half, and typically differed by a factor of two in the rest."}, "notes": ["The remaining notes are on the crystal's structure and ground state.", "r²SCAN puts the magnetic metals Cr, Fe and Co too low in energy beside many of their compounds, so one that has been made can seem unstable, most of all where that element is among its competing phases.", "r²SCAN can give a metal moments that are too large, or that the real one lacks, and can choose the wrong order."], "values": {"log_moment_slope_with_log_volume": 0.83, "hydrostatic_bulk_modulus_GPa": 122}, "structure": {"cell": {"a": 4.982, "c": 23.881}, "sites": [["Sc", "3a", 0, 0, 0], ["Sc", "6c", 0, 0, 0.1431], ["Fe", "3b", 0, 0, 0.5], ["Fe", "6c", 0, 0, 0.3329], ["Fe", "18h", 0.1664, 0.8336, 0.2508]], "relaxed_in": "r²SCAN", "starting_structure": "a calculated one from the Alexandria database"}, "ground_state": {"method": "r²SCAN", "program": "dft", "energy_above_hull_meV_per_atom": 40, "magnetic_order": "ferrimagnetic"}, "notes_on_the_results": {"notes": ["With 2% less and more volume (steps of 0.02 in ln V), and the shape and atoms relaxed, in the same magnetic order, the pressure changes by +2.50 and −2.36 GPa, which is a bulk modulus of 122 GPa. Each 1% of volume changes a by 0.36% and c by 0.28%.", "The integral of the spin density's size, which is 2.34 μB per atom, changes by −1.72% when squeezed and by +1.61% when stretched, so d ln m/d ln V is 0.83. The net moment changes by −0.088 and +0.072 μB per formula unit."]}, "run_times": {"this_property": ["r²SCAN relaxation in a fixed cell, 5 runs (12 atoms, 500 k-points, spin-polarised): from 15 s (1 step) to 21 s (3 steps) on 16 vCPUs (AMD EPYC), summing to 93 s."]}}